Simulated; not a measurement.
{"title": "BH₃(g) → BH₂* + H*, at the two atoms of one dimer (bare Si and bare Si) on Si₀.₂₅Ge₀.₇₅(001)-2×1", "sort": "dissociative adsorption", "process": "epitaxy on Si₀.₂₅Ge₀.₇₅ from the vapour, or its doping, pretreatment or contamination", "equation": "BH₃(g) → BH₂* + H*", "surface": "Si₀.₂₅Ge₀.₇₅(001)-2×1: rows of dimers, eight to a cell. It is clean. The site is the two atoms of one dimer (Si and Si), which are bare. In the equation, * marks a group on the surface.", "molecules": ["borane"], "series": [{"series": "dissociative adsorption, as the crystal changes (reaction: BH₃(g) → BH₂* + H*; face: (001)-2×1; cover of the other sites: none; site: the two atoms of one dimer)", "what_changes": "the crystal", "here": "Si₀.₂₅Ge₀.₇₅, at the two atoms of one dimer (bare Si and bare Si)"}, {"series": "dissociative adsorption, as the reaction changes (crystal: Si₀.₂₅Ge₀.₇₅; face: (001)-2×1; cover of the other sites: none; at the two atoms of one dimer (bare Si and bare Si))", "what_changes": "the reaction", "here": "BH₃(g) → BH₂* + H*"}, {"series": "dissociative adsorption, as the strain changes (reaction: BH₃(g) → BH₂* + H*; crystal: Si₀.₂₅Ge₀.₇₅; face: (001)-2×1; cover of the other sites: none; at the two atoms of one dimer (bare Si and bare Si))", "what_changes": "the strain", "here": "none"}], "method": {"slab": "The slab has 7 atomic layers, and was built at the weighted mean of the r²SCAN+rVV10 lattice constants of Si and Ge. Its atoms are in one fixed random arrangement, apart from the site's, and other arrangements would give other values. Its lowest two layers are held, as is the underside's ending of H. The top's reconstruction and cover were chosen, and weren't tested against others. For this record DFT relaxed all but the 64 held atoms of the slab's 144 (Ge₈₃Si₂₉H₃₂), in a periodic cell of 15.84 by 15.84 Å at 90° (2.51 nm²) that is 25 Å high.", "dft": "Plane-wave PAW DFT in our DFT code, with a cutoff of 510 eV (around which the plane waves fade out), the single k-point (0.25, 0.25), Gaussian smearing of 0.02 eV and a dipole correction. Each gas is one molecule in a box, at the same cutoff. Structures were converged on r²SCAN+rVV10's own forces, to 0.03 eV/Å unless a doubt says otherwise, by our optimiser, in which a learned potential only chooses the next point. Each energy is then a single point with a search for lower electronic states, magnetic ones included. The values in HSE06-D3(BJ), rev-vdW-DF2 and RPBE are such single points on r²SCAN+rVV10's structures, and not those methods' own minima or saddles. RPBE has no dispersion term, so can put a state that dispersion binds, as it does a large adsorbed molecule, far too high.", "search": "Paths were searched with the potential PET-MAD (PET-MAD-S 1.6, learned from r²SCAN without spin), with D3(BJ) added. From 2 choices of reacting atoms it relaxed 210 poses with the bonds half made, tried to climb from 21 of them to saddles, and drove the bonds from 20 other starts, and found 20 paths, repeats included. Some of those tries were on this slab with its other bare atoms of group IV capped by H, since the potential can let them catch the fragments. A saddle from there was only a first guess on the bare slab. 3 of the lowest paths were then tried in DFT. The record gives one that runs downhill from the gas if there is one, and otherwise the lowest, preferring those without side reactions. Each saddle has a negative curvature in DFT, and was followed down on both sides. A lower path, or another reaction altogether, may exist. Any barrier between the gas and the path's start wasn't searched for in DFT.", "zero_point_terms": "They are harmonic, from the vibrations of 10 atoms at and around the reacting bonds, with all the others held. Each is for r²SCAN+rVV10's own states, and needn't suit a method whose value is between others.", "warnings": "The optimiser's points go through the program's interface for dynamics, which can warn of a trajectory's energy whenever the search jumps to an unrelated structure. A real change of electronic state at a given structure shows against its single point, and is then listed as a doubt."}, "known_errors": ["This sort of step missed our check against measurements. Against 3 measured activation energies of hydrides' and HCl's sticking on Si(001) and Ge(001), with zero-point terms added and the lowest of our mechanisms for each, r²SCAN+rVV10 was off by 0.33 eV on average (98% of their mean size), and too low in each. On the same structures the error was 0.26 eV (77%) in HSE06-D3(BJ), 0.21 eV (62%) in rev-vdW-DF2, 0.19 eV (57%) in RPBE. An apparent activation energy of sticking is only a rough measure of the saddle's energy from the gas.", "In 94 random steps of this kind, a second search with two to four times the tries found a path more than 0.1 eV lower, or one with no barrier, in 6, where barriers averaged 1.0 eV. Six slower ones hadn't ended, and neither search can find a mechanism that wasn't among its routes.", "On our structures, mostly of non-metals, VASP's single points repeated 133 of r²SCAN+rVV10's barriers to 0.008 eV on average (1% of their mean size), and 159 reaction energies to 0.012 eV (1%). A finer k-mesh moved such values by under 0.01 eV on average (under 1%), and by 0.17 eV at most.", "Energies are electronic ones, extrapolated to no smearing, with no zero-point, thermal or entropy terms and no spin–orbit coupling. They hold for this slab and coverage, and the slab's size wasn't varied for this case."], "doubts": ["Some of these results are doubtful; see the notes after them."], "reacting_bonds": {"site_and_mechanism": "BH₂ goes to a surface Si atom and H to the other", "bonds_to_form": ["B145–Si12", "H146–Si11"], "bonds_to_break": ["B145–H146"]}, "outcome": "One saddle was found on the path.", "values": [{"quantity": "barrier", "definition": "The energy of the saddle less that of the path's start.", "eV": {"r²SCAN+rVV10": 0.09, "HSE06-D3(BJ)": 0.1, "rev-vdW-DF2": 0.09, "RPBE": 0.09}, "agreement": "The slab's 3 methods with dispersion span 0.01 eV.", "zero_point_term_to_add_eV": {"r²SCAN+rVV10": -0.05}}, {"quantity": "saddle's energy from the gas", "definition": "The energy of the saddle less that of the reactants apart. It's negative where the saddle lies below the gas's level.", "eV": {"r²SCAN+rVV10": -2.08, "HSE06-D3(BJ)": -2.02, "rev-vdW-DF2": -1.8, "RPBE": -1.51}, "agreement": "The slab's 3 methods with dispersion agree on the sign, and span 0.28 eV, or 13% of r²SCAN+rVV10's value. RPBE, without dispersion, has the same sign as r²SCAN+rVV10.", "zero_point_term_to_add_eV": {"r²SCAN+rVV10": 0.05}}, {"quantity": "reverse barrier", "definition": "The energy of the saddle less that of the path's end.", "eV": {"r²SCAN+rVV10": 0.02, "HSE06-D3(BJ)": 0.01, "rev-vdW-DF2": 0.03, "RPBE": 0.03}, "agreement": "The slab's 3 methods with dispersion span 0.02 eV.", "zero_point_term_to_add_eV": {"r²SCAN+rVV10": -0.01}}, {"quantity": "adsorption energy", "definition": "The energy of the path's start less that of the reactants apart. It's negative where the gas binds. In that state Si12–B145 formed already, though none of the step's bonds has parted. Only places near the reacting sites were searched.", "eV": {"r²SCAN+rVV10": -2.17, "HSE06-D3(BJ)": -2.12, "rev-vdW-DF2": -1.89, "RPBE": -1.6}, "agreement": "The slab's 3 methods with dispersion agree on the sign, and span 0.28 eV, or 13% of r²SCAN+rVV10's value. RPBE, without dispersion, has the same sign as r²SCAN+rVV10.", "zero_point_term_to_add_eV": {"r²SCAN+rVV10": 0.1}}, {"quantity": "reaction energy", "definition": "The energy of the path's end less that of the reactants apart. It's negative where the step releases energy. The product is the minimum in which this path ends, and may not be the lowest.", "eV": {"r²SCAN+rVV10": -2.11, "HSE06-D3(BJ)": -2.02, "rev-vdW-DF2": -1.83, "RPBE": -1.54}, "agreement": "The slab's 3 methods with dispersion agree on the sign, and span 0.28 eV, or 13% of r²SCAN+rVV10's value. RPBE, without dispersion, has the same sign as r²SCAN+rVV10.", "zero_point_term_to_add_eV": {"r²SCAN+rVV10": 0.07}}, {"quantity": "reaction energy to the lowest product found", "definition": "The same equation's energy, to the lowest product of a separate search over sites and conformers, which a learned potential proposed and DFT relaxed. No path to that product was calculated. This case's series take this value. Its route or site, before it relaxed: BH₂ goes to a surface Si atom and H to the other. In it Si11 is bonded to H146, Si12, Ge27 and Ge23; Si12 is bonded to B145, Si11, Ge28 and Ge24; B145 is bonded to H147, H148, Si12 and Ge24; H146 is bonded to Si11.", "eV": {"r²SCAN+rVV10": -2.35, "HSE06-D3(BJ)": -2.26, "rev-vdW-DF2": -2.11, "RPBE": -1.75}, "agreement": "The slab's 3 methods with dispersion agree on the sign, and span 0.24 eV, or 10% of r²SCAN+rVV10's value. RPBE, without dispersion, has the same sign as r²SCAN+rVV10."}], "notes": ["No rate is given, since the barrier or the vibrations that were calculated don't support one.", "HSE06-D3(BJ)'s values are less sure, since the program warned of the surface before the step, the path's start, the saddle and the path's end (dispersion reference change)."], "states": {"about": "All of these are r²SCAN+rVV10's, unless a key names another method. An atom's number is its place in the cell, and a bonded neighbour is any atom within about 1.3 times the sum of the covalent radii, which at a saddle can be a mere contact. Energies count from the surface before the step, with any arriving gas far away. An imaginary wavenumber is from DFT's curvature along a direction that the optimiser's model gave, so its size is a lower limit. Stiff vibrations are the harmonic ones above 1300 cm⁻¹, of the atoms around the reacting bonds alone. Bader's charges are left out where their basins were doubtful, and on a slab with covalent bonds between like atoms, where their signs can mislead. Löwdin's are on another scale, and are too positive by the electrons that their orbitals miss, as their mean shows. A slab's gap and edges are those of the whole thin slab at its k-points, surface states and underside included, so they aren't the material's own. Those points omit Γ, so they can overstate even the slab's gap, and serve only to compare states. Where a molecule has no bound empty level, its LUMO is a state of its box. The dipole is the whole cell's, and is positive where its positive end is on top.", "in_order": [{"state": "the surface before the step", "is": "a minimum", "bonded_neighbours_Å": {"Si11": "Si12 2.33, Ge23 2.38, Ge27 2.40", "Si12": "Si11 2.33, Ge24 2.43, Ge28 2.43"}, "loewdin_charges_e": {"Si11": 0.25, "Si12": -0.07, "mean of all atoms": 0.03}, "gap_eV": {"r²SCAN+rVV10": 0.64, "HSE06-D3(BJ)": 1.0}, "band_edges_from_the_vacuum_eV": {"r²SCAN+rVV10": {"highest_filled": -5.18, "lowest_empty": -4.54}, "HSE06-D3(BJ)": {"highest_filled": -5.29, "lowest_empty": -4.29}}, "dipole_e_Å": -0.2}, {"state": "the arriving gas", "is": "a molecule of BH₃", "lengths_Å": {"B145–H146": 1.19}, "stiff_vibrations_per_cm": [2560, 2691, 2692], "bonded_neighbours_Å": {"B145": "H147 1.19, H148 1.19, H146 1.19", "H146": "B145 1.19"}, "loewdin_charges_e": {"B145": 0.02, "H146": 0.06, "mean of all atoms": 0.05}, "homo_lumo_gap_eV": {"r²SCAN+rVV10": 6.27, "HSE06-D3(BJ)": 7.17}}, {"state": "the path's start", "is": "a minimum", "energy_eV": -2.17, "lengths_Å": {"B145–Si12": 2.03, "H146–Si11": 1.61, "B145–H146": 1.41}, "stiff_vibrations_per_cm": [1339, 1686, 2521, 2614], "bonded_neighbours_Å": {"Si11": "H146 1.61, B145 2.30, Si12 2.35, Ge23 2.41, Ge27 2.41", "Si12": "B145 2.03, Si11 2.35, Ge28 2.39, Ge24 2.39", "B145": "H147 1.20, H148 1.20, H146 1.41, Si12 2.03, Si11 2.30", "H146": "B145 1.41, Si11 1.61"}, "loewdin_charges_e": {"Si11": 0.32, "Si12": 0.21, "B145": -0.48, "H146": 0.09, "mean of all atoms": 0.03}, "gap_eV": {"r²SCAN+rVV10": 0.73, "HSE06-D3(BJ)": 1.09}, "dipole_e_Å": -0.27, "other_bonds_since_the_reactants": "Si11–B145 formed"}, {"state": "the saddle", "is": "a saddle", "energy_eV": -2.08, "lengths_Å": {"B145–Si12": 1.96, "H146–Si11": 1.52, "B145–H146": 1.97}, "angles_deg": {"H146–B145–Si12": 102, "B145–H146–Si11": 91}, "imaginary_wavenumber_per_cm": 255, "stiff_vibrations_per_cm": [2024, 2555, 2653], "bonded_neighbours_Å": {"Si11": "H146 1.52, Ge23 2.41, Ge27 2.42, Si12 2.42, B145 2.51", "Si12": "B145 1.96, Ge28 2.39, Ge24 2.39, Si11 2.42", "B145": "H147 1.19, H148 1.19, Si12 1.96, Si11 2.51", "H146": "Si11 1.52"}, "loewdin_charges_e": {"Si11": 0.24, "Si12": 0.24, "B145": -0.34, "H146": 0.01, "mean of all atoms": 0.03}, "gap_eV": {"r²SCAN+rVV10": 0.73, "HSE06-D3(BJ)": 1.09}, "dipole_e_Å": -0.24}, {"state": "the path's end", "is": "a minimum", "energy_eV": -2.11, "lengths_Å": {"B145–Si12": 1.94, "H146–Si11": 1.5, "B145–H146": 2.5}, "stiff_vibrations_per_cm": [2120, 2561, 2657], "bonded_neighbours_Å": {"Si11": "H146 1.50, Ge23 2.42, Ge27 2.42, Si12 2.46", "Si12": "B145 1.94, Ge28 2.39, Ge24 2.40, Si11 2.46", "B145": "H147 1.19, H148 1.19, Si12 1.94", "H146": "Si11 1.50"}, "loewdin_charges_e": {"Si11": 0.22, "Si12": 0.26, "B145": -0.28, "H146": -0.02, "mean of all atoms": 0.03}, "gap_eV": {"r²SCAN+rVV10": 0.73, "HSE06-D3(BJ)": 1.09}, "dipole_e_Å": -0.22}]}, "structures": {"about": "Positions in Å of the reacting groups and the atoms that hold them, with the vacuum along +z. The slab is periodic in its plane, so two bonded atoms may be printed a cell apart. The minima and saddles are r²SCAN+rVV10's.", "the path's start": "Si11 8.78 7.96 14.99; Si12 11.12 7.96 15.23; Ge23 8.06 5.83 14.14; Ge24 11.82 5.99 14.07; Ge27 8.08 10.06 14.03; Ge28 11.76 9.89 13.99; B145 10.02 7.99 16.93; H146 8.64 8.00 16.60; H147 10.04 9.03 17.52; H148 10.02 6.95 17.54", "the saddle": "Si11 8.70 7.96 15.12; Si12 11.12 7.95 15.23; Ge23 8.07 5.86 14.13; Ge24 11.81 5.98 14.06; Ge27 8.09 10.03 14.03; Ge28 11.76 9.89 13.98; B145 10.33 7.99 17.03; H146 8.40 8.00 16.62; H147 10.17 9.04 17.58; H148 10.16 6.96 17.61", "the path's end": "Si11 8.67 7.96 15.20; Si12 11.13 7.95 15.25; Ge23 8.07 5.88 14.13; Ge24 11.81 5.99 14.06; Ge27 8.09 10.00 14.03; Ge28 11.75 9.88 13.98; B145 10.62 7.99 17.12; H146 8.17 8.01 16.62; H147 10.42 9.04 17.66; H148 10.42 6.96 17.70"}, "notes_on_the_results": {"doubts": ["The program warned of the lowest product in HSE06-D3(BJ) (dispersion reference change).", "A bare Si–Ge dimer tilts the other way in one of the two states of the reaction energy to the lowest product found. "]}, "run_times": ["relaxations with the learned potential PET-MAD and D3(BJ) (144 atoms): 37 s on 8 vCPUs (AMD EPYC).", "r²SCAN+rVV10 relaxation in our DFT code, with the learned potential PET-MAD choosing the steps, 12 runs (144 to 148 atoms): 95 to 246 s each on 16 vCPUs (AMD EPYC, Intel Xeon).", "r²SCAN+rVV10 single point in our DFT code, with a search for lower electronic states, 15 runs (144 to 148 atoms): 274 to 956 s each on 16 vCPUs (AMD EPYC, AMD EPYC 9755, Intel Xeon, Intel Xeon Platinum 8375C).", "search for the step's paths with the learned potential PET-MAD and D3(BJ), 2 runs (148 to 162 atoms): 1,992 to 2,500 s each on 16 vCPUs (AMD EPYC, Intel Xeon).", "r²SCAN+rVV10 relaxation of a molecule in our DFT code, with the learned potential PET-MAD choosing the steps (4 atoms): 18 s on 8 vCPUs (AMD EPYC).", "r²SCAN+rVV10 single point of a molecule in our DFT code, with a search for lower electronic states (4 atoms): 20 s on 8 vCPUs (AMD EPYC).", "r²SCAN+rVV10 search for saddles and their ends in our DFT code, with the learned potential PET-MAD choosing the steps (148 atoms): 1,542 s on 16 vCPUs (AMD EPYC).", "search for the lowest product with the learned potential PET-MAD and D3(BJ) (148 atoms): 272 s on 16 vCPUs (Intel Xeon).", "rev-vdW-DF2 single point in our DFT code, with a search for lower electronic states, 2 runs (144 to 148 atoms): 201 to 284 s each on 16 vCPUs (AMD EPYC, AMD EPYC 9755).", "RPBE single point in our DFT code, with a search for lower electronic states, 2 runs (144 to 148 atoms): 205 to 272 s each on 16 vCPUs (AMD EPYC, AMD EPYC 9755).", "HSE06-D3(BJ) single point in our DFT code, with a search for lower electronic states (148 atoms): 42 s on one H100.", "rev-vdW-DF2 single point of a molecule in our DFT code, with a search for lower electronic states (4 atoms): 9 s on 8 vCPUs (AMD EPYC).", "RPBE single point of a molecule in our DFT code, with a search for lower electronic states (4 atoms): 6 s on 8 vCPUs (AMD EPYC).", "HSE06-D3(BJ) single point of a molecule in our DFT code, with a search for lower electronic states (4 atoms): 12 s on 8 vCPUs (AMD EPYC).", "HSE06-D3(BJ) single point in our DFT code, with a search for lower electronic states (144 atoms): 32 s on one H200.", "rev-vdW-DF2 single points on 3 structures in our DFT code, with a search for lower electronic states (148 atoms): 660 s on 16 vCPUs (AMD EPYC).", "RPBE single points on 3 structures in our DFT code, with a search for lower electronic states (148 atoms): 533 s on 16 vCPUs (Intel Xeon).", "HSE06-D3(BJ) single points on 3 structures in our DFT code, with a search for lower electronic states (148 atoms): 96 s on one H200.", "r²SCAN+rVV10 force constants by finite differences in our DFT code, 4 runs (144 to 148 atoms): 1,011 to 1,949 s each on 16 vCPUs (AMD EPYC).", "r²SCAN+rVV10 force constants by finite differences in our DFT code (4 atoms): 39 s on 8 vCPUs (AMD EPYC)."]}